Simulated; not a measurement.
{"formula": "ZrCl", "space_group": "P-3m1", "property": "optical response and colour of a metal", "method": {"name": "r²SCAN+rVV10", "program": "dft", "known_error": "In our tests on 21 metals, its reflectance near 633 nm missed the measured one by 4 percentage points in the median, but by 19 to 28 in copper, TiN and AuAl₂, and in an earlier test by 38 in VN."}, "notes": ["The spectrum is that of independent particles, without local fields or spin–orbit coupling. The free electrons' damping isn't calculated, but taken as 0.1 eV. The transitions between bands are smeared by 0.1 eV, and their lifetimes, which would smooth peaks and dips, are left out.", "A reflectance is a flat surface's at normal incidence, and the colour is that of its mirror reflection in daylight. They and ε are means over polarisations. The film is free-standing and has that mean ε, and the sunlight is AM1.5G. The sphere is far smaller than the wavelength, and a value for a range is a mean over photon energy. The dip is the lowest clear local minimum from 390 to 750 nm, and its place is only rough.", "These are the figures of the magnetic order that is given, and can change much with that order. The plasma energy and colour can be far off if the moments are false. Local fields would change ε most for light polarised perpendicular to its layers.", "The lowest plasmon is taken as the first energy at which ε₁ rises through zero with an ε₂ under 2, or under 5 if that zero is sharp. The strongest peak of energy loss can lie far higher.", "The remaining notes are on the crystal's structure and ground state.", "Without a U, r²SCAN+rVV10 can turn an insulating oxide or halide with moments into a metal.", "r²SCAN+rVV10 can give a metal moments that are too large, or that the real one lacks, and can choose the wrong order."], "caution": "The crystal's structure or ground state is in some doubt; see the notes after the results.", "values": {"unscreened_plasma_energy_of_free_electrons_eV": 2.27, "least_unscreened_plasma_energy_over_polarisations_eV": 0.15, "polarisation_of_plasmon_and_onset": "across c", "lowest_plasmon_eV": 6.62, "interband_onset_eV": null, "reflectance_percent": {"450 nm": 33, "550 nm": 51, "633 nm": 44, "650 nm": 42}, "permittivity_at_633_nm": {"ε1": 8.0, "ε2": 14}, "dip_in_reflectance": {"wavelength_nm": 700, "reflectance_percent": 37}, "interband_ε2": {"0.5 eV": 7.9, "0.75 eV": 6.5, "1 eV": 11, "1.25 eV": 17, "1.5 eV": 11, "2 eV": 15, "3 eV": 4.8, "5 eV": 6.5}, "colour_CIELAB": {"L*": 75, "a*": -10, "b*": 16, "C*": 19}, "sunlight_absorbed_by_an_opaque_piece_percent": 59, "daylight_through_a_10_nm_film_percent": 34, "width_of_hyperbolic_range_eV": 0.11, "absorption_of_a_small_sphere_in_water_um2_per_um3": {"400 to 700 nm": 24, "700 to 1350 nm": 5.3}, "mean_interband_ε2_from_800_to_2500_nm": 11}, "structure": {"cell": {"a": 3.334, "c": 9.194}, "sites": [["Zr", "2d", "1/3", "2/3", 0.1363], ["Cl", "2d", "1/3", "2/3", 0.6683]], "relaxed_in": "r²SCAN+rVV10", "starting_structure": "a calculated one from the Materials Project"}, "ground_state": {"method": "r²SCAN+rVV10", "program": "dft", "energy_above_hull_meV_per_atom": 74, "magnetic_order": "ferromagnetic", "kind_of_order_is_decided_in_this_method": false}, "notes_on_the_results": {"notes": ["The free electrons' plasma energy is 2.27 eV (2.8 across c and 0.1 along c). The plasmon is given for light polarised across c, where the crystal conducts best. That polarisation's ε₁ first rises through zero at 0.64 eV, but with an ε₂ of 12 that is too damped to count as a plasmon. The lowest zero that is sharp, or has little loss, is the plasmon at 6.62 eV. By axis, the lowest plasmons are: 6.62 eV (a zero at 0.64 eV is too damped) across c and 5.89 eV along c.", "Up to 8 eV, the mean ε₂ of the transitions between bands has local peaks of 18 at 1.2 eV, 16 at 2.1 eV and 6.7 at 4.8 eV. For light polarised across c, the ε₂ of the transitions between bands is already over 1 at 0.3 eV, the lowest energy that is looked at, so no onset is given. A clear window, in which it stays under 1 just above the plasmon, is looked for only where the plasmon lies under 5 eV.", "At 633 nm, by axis, ε is 5.1 + 18i across c and 14 + 6.2i along c. Depending on the polarisation, it reflects 48% across c and 36% along c, a contrast of 12 points.", "Between 0.5 and 5 eV, a small sphere of it in water absorbs with its most prominent peak at 2.60 eV, where its cross-section for each volume is 38 μm² per μm³ and ε is −2.2 + 6.3i for the polarisation that absorbs most. By 5 eV that cross-section has risen further, to 50. The sphere's plasmon needs ε₁ near −3.5 and a small ε₂.", "From 0.3 eV, the lowest energy that is looked at, to 0.41 eV the crystal is hyperbolic: ε₁ is negative for one polarisation and positive for another, and in both larger in size than ε₂. The loss matters least at 0.30 eV, where ε is −53 + 43i across c and 11 + 2.9i along c. Its upper end is set by the negative ε₁, and just beyond it ε is −23 + 23i across c.", "The remaining notes are on the crystal's structure and ground state.", "The crystal lies 74 meV per atom above another structure of this formula, one from the Materials Project in space group R-3m.", "The magnetic order is undecided, since the lowest states are too close to rank with confidence."]}, "run_times": {"this_property": ["r²SCAN+rVV10 single point with independent-particle optics (4 atoms, 3,087 k-points, 56 bands, k·p interpolation between the k-points, spin-polarised): 26 s on 16 vCPUs (AMD EPYC)."]}}